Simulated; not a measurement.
{"material": "ZrO2 with Gd on 12.5% of the cation sites and compensating vacancies on 3.12% of the O sites, as a (001) film at +2% biaxial strain", "series": ["ZrO2 with 2n Gd on cation sites and n anion vacancies, in a cell of 32 formula units, as a (001) film at +2% strain: the number n changes", "Fluorite oxides with 4 Gd on cation sites and 2 anion vacancies, in a cell of 32 formula units, as a (001) film at +2% strain: the host changes", "ZrO2 with 4 X on cation sites and 2 anion vacancies, in a cell of 32 formula units, as a (001) film at +2% strain: the element X changes", "ZrO2 with 4 Gd on cation sites and 2 anion vacancies, in a cell of 32 formula units, as a (001) film: the strain changes"], "method": "Plane-wave PAW DFT in our DFT code, with static nuclei, in a neutral periodic cell of 32 formula units, Zr28Gd4O62. Structures were searched with the learned potential PET-MAD, which also proposed the steps, and relaxed on r²SCAN+rVV10's forces at the k-point (¼, ¼, ¼). Values in r²SCAN, PBEsol and LDA are each relaxed again in that functional, on its own lattice, and HSE06's are single points on the r²SCAN+rVV10 structures. Energies, gaps and charges are taken on four k-points that include Γ, after a search for lower electronic states, which also tries spin in the main method, and in the others if the gap is narrow. A gap is between the last filled and the first empty level there, a defect's included. The smooth cutoff is centred at 570 eV, or 510 eV in HSE06. The film is a bulk cell with no surfaces, whose plane is held at this strain from the same composition's stress-free polar phase (positive is tensile). It can stretch and shear out of that plane. The polar phase's long axis is a, its polar and spacer layers alternate along b, and its polar axis is c. Space groups are those of the pure oxides. The starting state was tested for a plateau by relaxing its atoms further, towards 0.001 eV/Å, and then its cell if they moved, and any fall of over 0.5 meV per formula unit was kept. The reversed states and any minimum on a route weren't tested so. The cations are in one fixed quasi-random arrangement. The 4f shell of Gd is held in the core. Coordinations are Hoppe's effective ones, with their weighted bond lengths. The dopants' and vacancies' sites aren't searched again in the reversed state, so it can differ in energy. Uniform reversal is a climbing elastic band on which the rows of anions along c are held in step, as is the ions' net shift along a and b. The atoms are otherwise free. A barrier is its top over the starting state. That top wasn't tested for a second unstable direction, so a lower way may lie beside it. The polarisation is half the charge that a reversal moves along c, by Berry phases. Those phases, and the images' and the reversed state's energies, are at (¼, ¼, ¼). The steepest slope is the field along c at which the band's own path would run downhill throughout. Nothing is relaxed in a field, so it only estimates the intrinsic coercive field. Real films switch by nuclei and moving walls, at lower fields. The free path holds no atoms, and its barrier depends on the cell's size. It was searched with PET-MAD, on which its way between the saddles rests. The other methods have only the saddle that is highest in the main one.", "known_errors": ["The checks against measurements give mean differences, for r²SCAN+rVV10 unless another method is named. Our marks were set beforehand. A value's is in brackets, and changes between compositions or stresses have to be within 50% of their size, with 80% going the right way.", "The polarisation by the tetragonal route, against spontaneous ones inferred from Y-doped HfO2 films: 12% off on 3 values (mark 20%). This met our marks.", "That polarisation, against √3 times the remanent one of (111) HfO2 films with Ce, Y or Zr: 2.1 times as large on 5 values (mark 20%); the changes are 46% off; 2 of 2 go the right way. This missed our marks. A remanent value counts only the part of a film that is polar and switches.", "The steepest slope of a uniform reversal's energy against its polarisation, on the route where it's least, against the coercive fields along c of (111) HfO2 films with Ce, Y or Zr: 7.7 times as large on 5 values (mark 50%). This missed our marks. Films switch by nuclei and moving walls.", "Barriers have no measured values. Other dopants weren't checked, nor the effects of vacancies or strain.", "VASP's r²SCAN+rVV10 differs by 4% on 22 barriers (of 74 meV per formula unit on average).", "In undoped crystals, on 24 barriers (of 106 meV per formula unit on average), the differences from the RPA are 5% for r²SCAN+rVV10, 7% for r²SCAN, 5% for PBEsol, 9% for LDA and 12% for HSE06.", "The free path is searched twice, the second time harder, and the lower sound one is kept. ", "Our DFT code warns that the Berry phases' mesh is coarse, but 2×2×4 k-points changed 15 polarisations by 0.3% at most.", "Another quasi-random arrangement of the dopants changed 48 uniform barriers by 11% on average, and 37 meV per formula unit at most."], "doubts": ["Some of these results are doubtful; see the notes after them."], "starting_state": {"r²SCAN+rVV10": {"a_b_c_A": [5.399, 5.212, 5.101], "angles_deg": [89.5, 90.0, 90.0], "volume_per_cation_site_A3": 35.89, "by_element": {"Gd": {"coordination": 6.8, "bond_A": 2.347, "bader_charge_e": 2.22}, "Zr": {"coordination": 6.4, "bond_A": 2.148, "bader_charge_e": 2.68}, "O": {"coordination": 3.2, "bond_A": 2.162, "bader_charge_e": -1.35}}, "mean_anion_shifts_from_fluorite_A": {"tetragonal_along_a": 0.337, "polar_along_c": 0.232, "antipolar_along_c": 0.232}, "mean_stress_in_the_plane_GPa": 7.3}, "gap_eV": {"r²SCAN+rVV10": 3.87, "HSE06": 4.97}}, "uniform_reversal": {"by the tetragonal structure": {"motion": "The threefold oxygens go back through their fluorite sites, and the same layers end polar.", "no_band_to_a_reversed_state": "In r²SCAN+rVV10 the reversed state relaxed to a structure nearer to the tetragonal phase. It ended 0.26 Å rms from the pure tetragonal phase, with 2 atoms over 0.7 Å from its sites, and 10% of the way to the antipolar phase.", "HSE06_along_the_band": {"about": "The r²SCAN+rVV10 top is image 3, where the start is 0. HSE06 was run on each inner image whose r²SCAN+rVV10 energy over the start is positive and exceeds 80% of HSE06's at that top, and its highest counts as its top. Its own path wasn't relaxed.", "energy_by_image_meV_per_formula_unit": {"1": 0.7, "2": 2.2, "3": 5.5}}, "r²SCAN+rVV10": {"tetragonal_minimum": "a distorted one, in which only 24% of the Hf and Zr that could have eight bonds keep them", "anions'_mean_travel_against_the_cations_A": 0.226, "effective_charge_of_an_anion_over_that_travel_e": -1.93, "images": {"charge_switched_uC_per_cm2": [0.0, 6.6, 13.1, 19.7, 30.1, 36.2, 37.6], "energy_meV_per_formula_unit": [0.0, 4.9, 7.8, 8.9, 1.3, -7.8, -13.6], "largest_force_left_eV_per_A": 0.08}}, "top": {"r²SCAN+rVV10": {"a_b_c_A": [5.399, 5.212, 5.113], "angles_deg": [90.0, 92.6, 90.0], "volume_per_cation_site_A3": 35.93, "by_element": {"Gd": {"coordination": 7.1, "bond_A": 2.355, "bader_charge_e": 2.22}, "Zr": {"coordination": 6.1, "bond_A": 2.137, "bader_charge_e": 2.68}, "O": {"coordination": 3.1, "bond_A": 2.156, "bader_charge_e": -1.35}}, "mean_anion_shifts_from_fluorite_A": {"tetragonal_along_a": 0.31, "polar_along_c": 0.108, "antipolar_along_c": 0.15}, "mean_stress_in_the_plane_GPa": 6.4}, "gap_eV": {"r²SCAN+rVV10": 4.16, "HSE06": 5.26}}}, "with the layers changing roles": {"motion": "The spacer layers turn polar as the polar ones turn into spacers. Halfway is the Pbcn structure, or the tetragonal one where the antipolar shift vanishes.", "barrier_meV_per_formula_unit": {"r²SCAN+rVV10": 19.1, "LDA": 22.2, "HSE06": 19.1}, "polarisation_uC_per_cm2": {"r²SCAN+rVV10": 37.3, "r²SCAN": 34.8, "PBEsol": 37.9, "LDA": 39.9}, "steepest_slope_as_a_field_there_and_back_MV_per_cm": {"r²SCAN+rVV10": [5.2, 4.7], "PBEsol": [5.7, 2.6], "LDA": [5.9, 4.9]}, "reversed_state's_energy_meV_per_formula_unit": {"r²SCAN+rVV10": 16.8, "r²SCAN": 16.2, "PBEsol": 18.6, "LDA": 20.5}, "no_field": "In r²SCAN the band takes another way, or is too irregular for one.", "antipolar_shift_near_halfway_A": {"r²SCAN+rVV10": 0.02, "r²SCAN": 0.07, "PBEsol": 0.03, "LDA": 0.01}, "r²SCAN+rVV10": {"anions'_mean_travel_against_the_cations_A": 0.452, "effective_charge_of_an_anion_over_that_travel_e": -1.91, "images": {"charge_switched_uC_per_cm2": [0.0, 5.4, 11.1, 17.0, 22.9, 28.8, 34.4, 37.3, 41.6, 45.8, 50.9, 57.3, 64.8, 69.4, 74.6], "energy_meV_per_formula_unit": [0.0, 2.8, 7.8, 10.8, 10.8, 9.1, 4.7, 2.0, 2.2, 6.7, 12.2, 16.8, 19.0, 18.4, 16.8], "largest_force_left_eV_per_A": 0.07}}, "top": {"r²SCAN+rVV10": {"a_b_c_A": [5.399, 5.212, 5.09], "angles_deg": [90.5, 90.3, 90.0], "volume_per_cation_site_A3": 35.81, "by_element": {"Gd": {"coordination": 6.9, "bond_A": 2.345, "bader_charge_e": 2.22}, "Zr": {"coordination": 6.1, "bond_A": 2.137, "bader_charge_e": 2.68}, "O": {"coordination": 3.1, "bond_A": 2.154, "bader_charge_e": -1.35}}, "mean_anion_shifts_from_fluorite_A": {"tetragonal_along_a": 0.324, "polar_along_c": -0.157, "antipolar_along_c": 0.167}, "mean_stress_in_the_plane_GPa": 6.3}, "gap_eV": {"r²SCAN+rVV10": 3.93, "HSE06": 5.01}}}, "across the cation planes": {"motion": "The threefold oxygens go on through a plane of cations, by the Pbcm structure. That moves charge the opposite way to the other two routes.", "no_band_to_a_reversed_state": "In r²SCAN+rVV10 the reversed state relaxed to a structure nearer to the tetragonal phase. It ended 0.30 Å rms from the pure tetragonal phase, with 1 atom over 0.7 Å from its sites, and 23% of the way to the polar phase."}}, "lowest_free_path_found": {"search": "PET-MAD relaxed 6 paths, towards 1 reversed state. The one that was kept, by its r²SCAN+rVV10 top, began as the route with the layers changing roles, taken as a moving front. It has 2 high summits in PET-MAD, of which r²SCAN+rVV10 refined 1.", "barrier_meV_per_formula_unit": {"r²SCAN+rVV10": 17.3, "r²SCAN": 16.3, "PBEsol": 19.3, "LDA": 21.0, "HSE06": 16.2}, "PET-MAD": {"deepest_well_on_the_way_under_both_polar_states_meV_per_formula_unit": 10}, "r²SCAN+rVV10": {"barrier_eV_per_cell": 0.55, "barrier_over_the_lowest_uniform_one": 0.91, "rows_of_oxygen_at_the_top": {"under a fifth of the way": 0, "on their way": 1, "over four fifths of the way": 15}}, "top": {"r²SCAN+rVV10": {"a_b_c_A": [5.399, 5.212, 5.09], "angles_deg": [90.3, 90.5, 90.0], "volume_per_cation_site_A3": 35.81, "by_element": {"Gd": {"coordination": 6.9, "bond_A": 2.342, "bader_charge_e": 2.22}, "Zr": {"coordination": 6.2, "bond_A": 2.139, "bader_charge_e": 2.68}, "O": {"coordination": 3.2, "bond_A": 2.156, "bader_charge_e": -1.35}}, "mean_anion_shifts_from_fluorite_A": {"tetragonal_along_a": 0.34, "polar_along_c": -0.199, "antipolar_along_c": 0.207}, "mean_stress_in_the_plane_GPa": 6.0}, "gap_eV": {"r²SCAN+rVV10": 3.84, "HSE06": 4.91}}}, "r²SCAN+rVV10_structure_at_the_top_with_the_layers_changing_roles": {"cell_A": [[10.798, 0.0, 0.0], [0.0, 10.424, 0.0], [-0.061, -0.093, 10.179]], "fractional_positions": {"Gd": "0.9994 0.0142 0.0204; 0.2388 0.5035 0.2717; 0.5054 0.4866 0.5340; 0.4875 0.7507 0.7724", "Zr": "0.0151 0.9986 0.5267; 0.9965 0.2592 0.2825; 0.9932 0.2638 0.7799; 0.0151 0.5113 0.0135; 0.0091 0.4955 0.5290; 0.9892 0.7572 0.2722; 0.9879 0.7590 0.7731; 0.2275 0.0036 0.2669; 0.2409 0.9964 0.7731; 0.2692 0.2570 0.0137; 0.2635 0.2498 0.5212; 0.2424 0.5033 0.7694; 0.2570 0.7677 0.0262; 0.2494 0.7487 0.5290; 0.5133 0.9912 0.0297; 0.5239 0.0050 0.5353; 0.4925 0.2500 0.2757; 0.4931 0.2576 0.7789; 0.5180 0.4841 0.0272; 0.4996 0.7345 0.2520; 0.7379 0.9891 0.2870; 0.7421 0.9838 0.7791; 0.7436 0.2289 0.0086; 0.7643 0.2551 0.5296; 0.7281 0.5016 0.2874; 0.7358 0.4956 0.7806; 0.7604 0.7549 0.0275; 0.7627 0.7576 0.5319", "O": "0.1671 0.1322 0.1270; 0.0794 0.1067 0.3677; 0.1800 0.0993 0.6111; 0.0979 0.1212 0.8575; 0.0792 0.3904 0.1591; 0.1372 0.3608 0.4122; 0.1027 0.3704 0.6597; 0.1522 0.3781 0.9093; 0.1590 0.6252 0.1072; 0.0776 0.6214 0.3795; 0.1582 0.6001 0.6143; 0.0748 0.6049 0.8525; 0.1063 0.8723 0.1533; 0.1546 0.8798 0.4036; 0.1079 0.8643 0.6496; 0.1425 0.8702 0.8952; 0.4264 0.1423 0.1165; 0.3405 0.1195 0.3771; 0.4339 0.1491 0.6204; 0.3391 0.1486 0.8636; 0.3675 0.3771 0.1421; 0.3889 0.3638 0.3954; 0.3497 0.3719 0.6551; 0.4000 0.3890 0.8961; 0.4159 0.6382 0.1062; 0.3424 0.6923 0.3637; 0.3866 0.6342 0.6234; 0.3131 0.6531 0.8715; 0.3627 0.8859 0.1692; 0.3613 0.8940 0.6197; 0.3865 0.9007 0.9043; 0.6742 0.0913 0.1254; 0.5822 0.0984 0.3690; 0.6794 0.1035 0.6209; 0.5965 0.1148 0.8836; 0.6247 0.3588 0.1521; 0.6480 0.3547 0.4007; 0.6189 0.3541 0.6598; 0.6435 0.3618 0.9034; 0.6625 0.6085 0.1241; 0.5759 0.5903 0.3563; 0.6703 0.6141 0.6262; 0.5830 0.5893 0.8725; 0.6072 0.8598 0.1467; 0.6330 0.8583 0.4005; 0.6196 0.8742 0.6498; 0.6454 0.8673 0.9055; 0.9019 0.1955 0.1233; 0.8316 0.1389 0.3769; 0.9324 0.1559 0.6187; 0.8443 0.1300 0.8717; 0.8890 0.3951 0.3796; 0.8595 0.3940 0.6465; 0.8896 0.3812 0.9154; 0.9098 0.6331 0.1292; 0.8192 0.6522 0.3703; 0.9182 0.6522 0.6161; 0.8325 0.6379 0.8765; 0.8508 0.8818 0.1547; 0.8981 0.8847 0.4018; 0.8635 0.8930 0.6494; 0.8850 0.8741 0.8972"}}, "notes_on_the_results": {"doubts": ["Of two searches for the stress-free polar phase, before any neutral vacancy was added, the less distorted cell was kept, which lay 16% of the way to another phase or variant. The other, at 45%, was 22 meV per formula unit lower in r²SCAN+rVV10.", "In r²SCAN the band with the layers changing roles settled on another way than in r²SCAN+rVV10, so its top (17.6 meV per formula unit) isn't counted as this route's barrier."]}, "run_times": ["tighter r²SCAN+rVV10 relaxations of the phases in our DFT code, 6 runs (94 atoms): 55 to 78 s each on 8 vCPUs (AMD EPYC 9755, Intel Xeon).", "one route's r²SCAN+rVV10 relaxations and elastic bands in our DFT code, with starts and steps from PET-MAD, 3 runs (94 atoms): 706 to 1,779 s each on 8 vCPUs (AMD EPYC 9755).", "a search for paths with PET-MAD, and its r²SCAN+rVV10 saddles in our DFT code, 2 runs (94 atoms): 303 to 707 s each on 16 vCPUs (Intel Xeon 6975P-C).", "r²SCAN+rVV10 single points in our DFT code, with a search for lower electronic states and Bader charges (94 atoms): 1,451 s on 8 vCPUs (AMD EPYC 9755).", "the phases, bands and saddle relaxed again in r²SCAN, in our DFT code, with steps from PET-MAD (94 atoms): 1,285 s on 8 vCPUs (AMD EPYC 9755).", "tighter r²SCAN relaxations of the phases in our DFT code (94 atoms): 284 s on 8 vCPUs (AMD EPYC 9755).", "r²SCAN single points in our DFT code, with a search for lower electronic states (94 atoms): 578 s on 8 vCPUs (AMD EPYC 9755).", "the phases, bands and saddle relaxed again in PBEsol, in our DFT code, with steps from PET-MAD (94 atoms): 948 s on 8 vCPUs (AMD EPYC 9755).", "tighter PBEsol relaxations of the phases in our DFT code (94 atoms): 186 s on 8 vCPUs (AMD EPYC 9755).", "PBEsol single points in our DFT code, with a search for lower electronic states (94 atoms): 444 s on 8 vCPUs (AMD EPYC 9755).", "the phases, bands and saddle relaxed again in LDA, in our DFT code, with steps from PET-MAD (94 atoms): 755 s on 8 vCPUs (AMD EPYC 9755).", "tighter LDA relaxations of the phases in our DFT code (94 atoms): 144 s on 8 vCPUs (AMD EPYC 9755).", "LDA single points in our DFT code, with a search for lower electronic states (94 atoms): 377 s on 8 vCPUs (AMD EPYC 9755).", "HSE06 single points in our DFT code, with a search for lower electronic states, 3 runs (94 atoms): 13 to 58 s each on one H100.", "r²SCAN+rVV10 single points in our DFT code, with a search for lower electronic states and Berry phases (94 atoms): 1,178 s on 8 vCPUs (AMD EPYC 9755).", "r²SCAN single points in our DFT code, with a search for lower electronic states and Berry phases (94 atoms): 927 s on 8 vCPUs (AMD EPYC 9755).", "PBEsol single points in our DFT code, with a search for lower electronic states and Berry phases (94 atoms): 456 s on 8 vCPUs (AMD EPYC 9755).", "LDA single points in our DFT code, with a search for lower electronic states and Berry phases (94 atoms): 443 s on 8 vCPUs (AMD EPYC 9755)."]}